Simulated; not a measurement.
{"formula": "SbNS2F6", "space_group": "C2/m", "property": "orbital make-up of the electronic states", "method": {"name": "r²SCAN+rVV10, with Löwdin's projections of the states", "program": "our DFT code", "known_error": "In our tests on 61 crystals, our DFT code and VASP agreed within 0.05 eV on a centre and 1 point on a share nine times in ten, but another choice of orbitals often changes a share by 10 to 60% of itself, and typically moves a centre by 0.1 eV, or by 0.3 for an early metal's d and 0.7 for a metal's p."}, "notes": ["Our DFT code projects the states on free atoms' orbitals, made orthogonal by Löwdin's method, and our own script averages over energy, so counts and shares are approximate.", "A shell's centre is the mean energy of the middle 80% of its filled states, over all its element's atoms, and its marks are the means around their 10% and 90% points. Its count includes its share of the bonds, so a formally empty shell has one too.", "What a shell has below the lowest energy that is counted, as in the 2s bands of N, O and F, is left out, so its count can be short.", "Energies are from the valence-band top, and states are counted down to −12 eV, or −17 for Sb 5s. A shell may have gaps between its marks, so its centre is a mean and needn't be a level. Weight in a distant band can pull a mark far out, and the centre too.", "The shares of the highest filled and the lowest empty state are means over any states that are degenerate with them. Those within 0.3 eV can differ, since a flatter band nearby can outweigh that state.", "The rest of the states lies in shells that aren't named, such as most elements' outer s, or in no orbital, as between the atoms.", "These states are calculated without spin–orbit coupling, which would split Sb 5p.", "The remaining notes are on the crystal's structure and ground state.", "In a crystal of molecules, the gap in r²SCAN+rVV10 was typically 35 to 45% narrower than by G₀W₀ in our tests."], "structure": {"cell": {"a": 9.552, "b": 6.408, "c": 5.233, "beta": 90.51}, "sites": [["Sb", "2a", 0, 0, 0], ["N", "2d", 0, 0.5, 0.5], ["S", "4i", 0.3604, 0, 0.3705], ["F", "4i", 0.1092, 0, 0.7], ["F", "8j", 0.1181, 0.2087, 0.142]], "relaxed_in": "r²SCAN+rVV10", "starting_structure": "a calculated one from the Materials Project"}, "values": {"filled_shells": {"Sb 5s": {"electrons_per_atom": 0.6, "centre_eV": -8.15, "lower_mark_eV": -8.3, "upper_mark_eV": -7.9}, "Sb 5p": {"electrons_per_atom": 0.8, "centre_eV": -5.01, "lower_mark_eV": -5.4, "upper_mark_eV": -3.9}, "N 2p": {"electrons_per_atom": 2.9, "centre_eV": -5.21, "lower_mark_eV": -5.6, "upper_mark_eV": -3.9}, "S 3p": {"electrons_per_atom": 3.3, "centre_eV": -2.32, "lower_mark_eV": -6.4, "upper_mark_eV": -0.1}, "F 2p": {"electrons_per_atom": 5.6, "centre_eV": -2.93, "lower_mark_eV": -5.3, "upper_mark_eV": -1.9}}, "shares_within_0.3_eV_of_the_valence_band_top_percent": {"S 3p": 92, "F 2p": 7, "the rest": 1}, "shares_within_0.3_eV_of_the_conduction_band_bottom_percent": {"S 3p": 64, "N 2p": 30, "F 2p": 2, "Sb 5s": 1, "the rest": 3}, "shares_of_the_highest_filled_state_percent": {"S 3p": 92, "F 2p": 8, "the rest": 1}, "shares_of_the_lowest_empty_state_percent": {"S 3p": 63, "N 2p": 31, "F 2p": 2, "Sb 5p": 2, "the rest": 4}}, "ground_state": {"method": "r²SCAN+rVV10", "program": "our DFT code", "energy_above_hull_meV_per_atom": 68, "magnetic_order": "none"}, "run_times": {"this_property": ["Our DFT code, r²SCAN+rVV10 single point with density of states (10 atoms, 5×5×5 k-mesh, 11×11×11 k-mesh for the density of states): 22 s on 16 vCPUs (Intel Xeon)."]}}